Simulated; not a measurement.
{"material": "amorphous SiO₂/largely crystalline HfO₂ with an oxide layer of 75% Zr and 25% Ga", "family": "dipole layers between amorphous silica and largely crystalline hafnia", "design": {"dopant": "Ga", "codopant": "Zr", "share": 75}, "added_cations_1e14_per_cm2": {"Ga": 1.81, "Zr": 5.44}, "method": "Learned potentials made this structure. NEP89 quenched the two films, and PET-MAD relaxed them, and then, with every mass set to 25 u, melted the middle of the stack at 5000 K, held it at 3200 K for 4.5 ps, cooled it to 1400 K in 9 ps and then to 100 K, and relaxed it. r²SCAN at 500 eV (PAW, Γ point, dipole correction) then relaxed it for up to 12 steps, towards 0.12 eV/Å. Atoms tagged 0 stayed where the potentials put them, and those tagged 2 moved as one body. The undoped stacks' and crystalline oxides' values were calculated beforehand in the DFT code, with the same PAW files. A threshold shift is the vacuum step of a blank, which is the same stack with a layer of HfO₂, less this stack's.", "check_against_measurements": "This method missed its check: for six elements, differences between mean shifts were 0.32 V off, where 0.25 was allowed and predicting no change gives 0.44. That supports a large change's direction, and not its size. The other quantities are unchecked. No measured shift was compared for Ga. No measured shift was compared for Zr.", "limits": "There is no silicon channel, gate metal or fixed charge, and the layer was put at the interface by hand. The potentials have no explicit long-range electrostatics. PET-MAD's energies favour large dipoles more than r²SCAN's do, so it probably exaggerates differences between layers. The slab's free faces can set its gap. The melt's height is fixed by an assumed volume for each oxide, which the added thickness mostly repeats.", "note": "This is one small glass. Its step scatters from glass to glass by 0.6 to 1.2 V, depending on the layer, so only the mean of many is a prediction. A state's shares are as the DFT code divides it among the atoms, and another division would give other shares.", "zero_of_the_shifts": "The blank only adds HfO₂ to HfO₂, which should shift nothing, yet its vacuum step lies 0.26 ± 0.05 V from that of the stack with no layer, for an unknown cause. So the zero of these shifts is unsure by about that much, and those from the blank were mostly more negative than the measured ones. This layer's mean shift is negative from the blank and positive from the stack with no layer, so the calculation doesn't show which way it moves a threshold.", "threshold_shift_of_all_cells_V": {"mean": -0.152, "standard_error": 0.068, "cells": 128, "mean_from_the_stack_with_no_layer": 0.113}, "r2SCAN": {"vacuum_step_hafnia_less_silica_eV": -2.485, "slab_gap_eV": 3.736, "highest_filled_state_shares": {"O": 0.94, "Si": 0.03, "Hf": 0.0, "Ga": 0.0, "Zr": 0.03}, "lowest_empty_state_shares": {"O": 0.37, "Si": 0.0, "Hf": 0.37, "Ga": 0.01, "Zr": 0.25}, "threshold_shift_V": 0.099, "largest_force_left_eV_per_angstrom": 0.106, "dopants": {"Ga": {"effective_coordination_number": 3.77, "oxygen_bond_angstrom": 1.858, "share_of_its_oxygens_on_Si": 0.12, "share_of_its_oxygens_on_Hf": 0.62}, "Zr": {"effective_coordination_number": 5.15, "oxygen_bond_angstrom": 2.087, "share_of_its_oxygens_on_Si": 0.19, "share_of_its_oxygens_on_Hf": 0.69}}, "Si_O_Si_bridges": 43, "oxygens_on_one_Si": 10, "O_O_bonds": 0}, "structure_from_the_learned_potentials": {"cell_angstrom": [10.5, 10.5, 29.0], "elements": "O Si Si Si O O O Si O O O Si Si O Si O Si Si Si O Si O O Si O O O Si Si O O O O O Si O O Si O O Si O O O O Si O O Si O O O O Si O Si O O O Si Si O O Si O O O O O O O O Hf O O Hf O O O O Hf O O Hf Hf O Hf O O O Hf O Hf O O O O O Hf O Hf O O O Hf O O Hf O O Hf Hf O O Hf O O O O Hf Hf O O O O Hf O Hf O O Hf O O O Hf O O O Hf O Hf O O Hf O O Ga O O O Zr O Ga O Zr O O O O O O Zr O Zr O Zr Zr", "tags": "11100011111001000110111001011001110001011000001100101011000001110010000121212211121221122211111221212111221211112122221122111122221211222222112111111111111111111111111", "positions_angstrom": [[9.317, 9.032, 12.744], [3.584, 3.043, 11.293], [6.4, 7.323, 9.12], [1.159, 3.825, 5.927], [6.919, 7.622, 5.943], [6.469, 1.469, 6.164], [0.084, 4.258, 9.898], [10.154, 4.686, 11.41], [9.592, 3.269, 11.93], [7.836, 1.646, 11.002], [3.969, 9.921, 11.251], [8.874, 3.632, 6.252], [10.361, 4.846, 8.428], [4.432, 1.124, 14.299], [3.841, 4.795, 5.731], [1.033, 4.197, 7.514], [7.846, 0.888, 6.842], [7.317, 0.505, 9.97], [4.703, 9.785, 9.836], [4.77, 3.497, 5.332], [7.522, 6.092, 11.597], [10.105, 1.052, 10.168], [5.057, 3.794, 14.487], [8.081, 8.376, 6.826], [1.217, 0.791, 8.164], [0.73, 5.228, 12.474], [1.856, 8.238, 7.345], [5.15, 2.434, 13.632], [0.524, 10.47, 9.379], [8.982, 2.022, 6.546], [10.392, 9.069, 8.796], [4.916, 2.519, 12.04], [5.404, 8.344, 9.859], [4.228, 5.546, 19.297], [2.26, 1.358, 7.061], [3.602, 4.779, 7.33], [3.718, 9.927, 8.554], [9.395, 1.712, 11.486], [2.317, 4.683, 5.138], [8.92, 3.589, 14.84], [1.895, 4.581, 13.425], [7.567, 8.204, 8.386], [1.594, 2.268, 5.912], [10.159, 4.002, 5.301], [4.715, 6.122, 5.409], [6.066, 3.047, 6.215], [7.257, 7.52, 12.262], [5.715, 0.532, 9.81], [0.318, 7.854, 7.82], [0.245, 6.421, 8.594], [1.534, 9.932, 10.507], [8.157, 9.908, 6.285], [2.975, 4.139, 12.294], [4.162, 3.597, 8.272], [2.596, 1.74, 11.198], [7.801, 9.036, 12.185], [7.372, 3.883, 5.691], [3.384, 2.216, 7.873], [7.768, 0.681, 8.427], [3.17, 9.232, 7.178], [5.41, 7.195, 6.419], [3.952, 3.745, 9.869], [6.811, 6.142, 10.133], [2.556, 0.131, 11.521], [5.585, 6.609, 7.934], [2.811, 0.039, 6.285], [1.316, 3.283, 14.223], [9.612, 7.793, 6.699], [8.996, 4.578, 7.575], [4.389, 8.449, 6.487], [5.712, 3.369, 7.787], [7.808, 9.611, 10.658], [4.22, 0.069, 23.433], [0.988, 0.443, 15.19], [5.693, 0.07, 22.048], [3.306, 0.118, 19.608], [2.928, 8.826, 23.805], [8.213, 7.068, 21.854], [6.945, 5.355, 20.207], [6.711, 7.14, 18.122], [6.39, 0.119, 14.816], [8.216, 3.569, 21.855], [9.54, 7.44, 14.894], [4.22, 3.569, 23.436], [6.804, 5.322, 22.339], [10.064, 0.432, 19.1], [8.195, 3.765, 19.78], [5.688, 7.07, 22.046], [0.121, 1.819, 23.856], [0.121, 8.82, 23.858], [8.329, 10.276, 19.837], [8.625, 0.141, 14.942], [5.909, 1.948, 18.246], [1.862, 1.84, 20.073], [9.499, 5.451, 20.169], [2.967, 0.07, 21.847], [5.368, 8.818, 23.861], [1.858, 8.941, 20.184], [9.472, 3.569, 23.436], [1.774, 3.712, 18.1], [1.554, 5.324, 22.334], [9.908, 3.374, 18.863], [9.804, 9.224, 16.838], [1.467, 7.108, 18.303], [1.558, 1.821, 22.332], [0.436, 7.073, 22.043], [7.399, 10.116, 18.119], [6.808, 1.819, 22.341], [9.888, 1.718, 16.734], [6.728, 9.853, 13.068], [7.096, 4.155, 14.416], [2.979, 7.123, 19.719], [5.692, 3.57, 22.049], [4.581, 3.47, 17.841], [1.557, 8.822, 22.331], [0.441, 0.071, 22.042], [0.119, 5.321, 23.858], [5.366, 5.321, 23.862], [7.049, 4.981, 12.653], [0.697, 1.898, 18.258], [9.47, 7.07, 23.435], [8.218, 0.063, 21.855], [1.791, 5.299, 20.207], [7.312, 1.797, 19.973], [4.201, 8.582, 19.143], [0.54, 9.035, 18.414], [2.965, 3.572, 21.851], [9.475, 0.067, 23.435], [8.179, 5.322, 23.809], [8.181, 1.822, 23.81], [8.138, 7.014, 19.695], [2.925, 5.326, 23.805], [4.791, 0.224, 18.147], [4.392, 6.864, 16.742], [6.806, 8.82, 22.339], [2.961, 7.079, 21.849], [0.44, 3.572, 22.043], [2.929, 1.823, 23.804], [4.217, 7.072, 23.434], [5.369, 1.819, 23.861], [0.354, 5.267, 18.73], [1.948, 0.106, 18.047], [8.179, 8.819, 23.812], [5.514, 8.891, 17.461], [9.547, 8.542, 19.675], [9.947, 1.072, 12.869], [3.047, 6.943, 15.523], [2.214, 10.195, 13.026], [4.668, 9.603, 15.75], [6.774, 1.352, 16.509], [3.255, 3.604, 19.555], [6.938, 5.577, 15.912], [8.593, 0.34, 16.79], [7.049, 3.788, 18.131], [5.627, 5.324, 17.706], [6.995, 8.77, 15.953], [4.405, 1.924, 19.873], [9.08, 5.86, 11.262], [2.097, 8.46, 15.3], [2.506, 5.65, 14.46], [9.295, 6.411, 17.867], [10.17, 9.31, 14.48], [7.056, 8.735, 20.3], [2.842, 10.31, 14.879], [6.737, 2.076, 13.887], [10.216, 2.15, 14.589], [8.224, 7.181, 16.262]]}, "structure_after_r2SCAN": {"cell_angstrom": [10.5, 10.5, 29.0], "elements": "O Si Si Si O O O Si O O O Si Si O Si O Si Si Si O Si O O Si O O O Si Si O O O O O Si O O Si O O Si O O O O Si O O Si O O O O Si O Si O O O Si Si O O Si O O O O O O O O Hf O O Hf O O O O Hf O O Hf Hf O Hf O O O Hf O Hf O O O O O Hf O Hf O O O Hf O O Hf O O Hf Hf O O Hf O O O O Hf Hf O O O O Hf O Hf O O Hf O O O Hf O O O Hf O Hf O O Hf O O Ga O O O Zr O Ga O Zr O O O O O O Zr O Zr O Zr Zr", "tags": "11100011111001000110111001011001110001011000001100101011000001110010000121212211121221122211111221212111221211112122221122111122221211222222112111111111111111111111111", "positions_angstrom": [[9.24, 9.063, 12.868], [3.539, 3.091, 11.263], [6.388, 7.337, 9.112], [1.159, 3.825, 5.927], [6.919, 7.622, 5.943], [6.469, 1.469, 6.164], [0.053, 4.268, 9.907], [10.116, 4.734, 11.399], [9.583, 3.313, 11.958], [7.804, 1.758, 10.933], [3.937, 9.95, 11.236], [8.874, 3.632, 6.252], [10.361, 4.846, 8.428], [4.357, 1.205, 14.289], [3.841, 4.795, 5.731], [1.033, 4.197, 7.514], [7.846, 0.888, 6.842], [7.3, 0.556, 9.961], [4.695, 9.799, 9.833], [4.77, 3.497, 5.332], [7.482, 6.144, 11.59], [10.081, 1.094, 10.134], [4.968, 3.858, 14.458], [8.081, 8.376, 6.826], [1.217, 0.791, 8.164], [0.69, 5.304, 12.448], [1.856, 8.238, 7.345], [5.08, 2.501, 13.606], [0.5, 10.484, 9.365], [8.982, 2.022, 6.546], [10.392, 9.069, 8.796], [4.866, 2.564, 12.016], [5.418, 8.37, 9.87], [4.022, 5.734, 19.269], [2.26, 1.358, 7.061], [3.602, 4.779, 7.33], [3.718, 9.927, 8.554], [9.355, 1.77, 11.431], [2.317, 4.683, 5.138], [8.825, 3.678, 14.84], [1.828, 4.628, 13.397], [7.567, 8.204, 8.386], [1.594, 2.268, 5.912], [10.159, 4.002, 5.301], [4.715, 6.122, 5.409], [6.066, 3.047, 6.215], [7.219, 7.582, 12.237], [5.701, 0.553, 9.817], [0.318, 7.854, 7.82], [0.245, 6.421, 8.594], [1.493, 9.958, 10.515], [8.157, 9.908, 6.285], [2.914, 4.165, 12.284], [4.162, 3.597, 8.272], [2.564, 1.786, 11.131], [7.764, 9.097, 12.216], [7.372, 3.883, 5.691], [3.384, 2.216, 7.873], [7.768, 0.681, 8.427], [3.17, 9.232, 7.178], [5.41, 7.195, 6.419], [3.932, 3.797, 9.859], [6.774, 6.156, 10.135], [2.535, 0.186, 11.481], [5.585, 6.609, 7.934], [2.811, 0.039, 6.285], [1.226, 3.341, 14.191], [9.612, 7.793, 6.699], [8.996, 4.578, 7.575], [4.389, 8.449, 6.487], [5.712, 3.369, 7.787], [7.835, 9.705, 10.707], [4.037, 0.28, 23.421], [0.854, 0.55, 15.16], [5.51, 0.281, 22.036], [3.13, 0.322, 19.594], [2.745, 9.037, 23.793], [8.03, 7.279, 21.841], [6.77, 5.564, 20.231], [6.488, 7.289, 18.105], [6.304, 0.203, 14.789], [8.033, 3.78, 21.842], [9.411, 7.475, 15.02], [4.037, 3.78, 23.423], [6.621, 5.533, 22.327], [9.883, 0.632, 19.106], [7.994, 3.966, 19.765], [5.504, 7.281, 22.033], [-0.062, 2.03, 23.844], [-0.062, 9.031, 23.846], [8.136, 10.474, 19.818], [8.498, 0.256, 14.944], [5.716, 2.173, 18.208], [1.677, 2.048, 20.071], [9.317, 5.641, 20.176], [2.784, 0.281, 21.835], [5.185, 9.029, 23.849], [1.684, 9.146, 20.183], [9.289, 3.78, 23.424], [1.576, 3.912, 18.092], [1.371, 5.534, 22.322], [9.7, 3.557, 18.848], [9.693, 9.396, 16.837], [1.249, 7.309, 18.308], [1.374, 2.032, 22.32], [0.253, 7.283, 22.031], [7.286, 10.246, 18.069], [6.624, 2.03, 22.329], [9.774, 1.872, 16.699], [6.644, 9.892, 13.073], [7.007, 4.227, 14.421], [2.776, 7.308, 19.698], [5.509, 3.781, 22.036], [4.352, 3.658, 17.775], [1.374, 9.033, 22.319], [0.258, 0.282, 22.03], [-0.064, 5.532, 23.846], [5.183, 5.532, 23.849], [6.999, 5.058, 12.671], [0.511, 2.099, 18.246], [9.287, 7.281, 23.423], [8.035, 0.274, 21.843], [1.592, 5.5, 20.198], [7.12, 1.986, 19.938], [3.987, 8.753, 19.09], [0.358, 9.249, 18.452], [2.782, 3.783, 21.839], [9.292, 0.278, 23.422], [7.996, 5.533, 23.797], [7.998, 2.033, 23.798], [7.932, 7.205, 19.682], [2.742, 5.536, 23.792], [4.666, 0.405, 18.2], [4.153, 6.967, 16.687], [6.623, 9.031, 22.326], [2.778, 7.29, 21.837], [0.257, 3.783, 22.031], [2.746, 2.033, 23.792], [4.034, 7.282, 23.422], [5.186, 2.03, 23.849], [0.145, 5.454, 18.724], [1.784, 0.314, 18.045], [7.996, 9.03, 23.799], [5.38, 9.093, 17.496], [9.347, 8.742, 19.682], [9.829, 1.091, 12.818], [2.823, 7.077, 15.466], [2.197, 10.347, 13.012], [4.485, 9.72, 15.796], [6.611, 1.526, 16.513], [3.052, 3.808, 19.538], [6.748, 5.67, 15.894], [8.457, 0.534, 16.768], [6.822, 4.002, 18.148], [5.352, 5.495, 17.61], [6.821, 8.892, 15.936], [4.213, 2.147, 19.848], [9.037, 5.9, 11.265], [1.866, 8.584, 15.212], [2.41, 5.711, 14.441], [9.057, 6.576, 17.9], [10.09, 9.329, 14.602], [6.846, 8.941, 20.276], [2.721, 10.459, 14.868], [6.665, 2.146, 13.867], [10.093, 2.221, 14.485], [7.99, 7.274, 16.274]]}, "run_times": ["melt and quench of 2 cells with the learned potential PET-MAD, 64 runs (167 atoms): 3,161 to 8,061 s each on 4 vCPUs (AMD EPYC).", "r²SCAN relaxation, 128 runs (167 atoms): 102 to 1,540 s each on 16 vCPUs (AMD EPYC, Intel Xeon).", "HSE06 single point, 4 runs (167 atoms): 429 to 644 s each on 16 vCPUs (AMD EPYC)."]}